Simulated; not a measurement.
{"formula": "Ba2AgRuO6", "space_group": "Pmmn", "property": "band gap", "method": {"name": "HSE06, without phonons or spin–orbit coupling", "program": "dft", "known_error": "In our one test on a magnet of a 4d or 5d metal HSE06's gap was about 2 eV wider than the measured one, and in 44 magnetic insulators of 3d metals it missed by 0.7 eV on average."}, "notes": ["Whether the gap is direct is judged in the zone of the magnetic cell, which is twice as large as the crystal's primitive cell and folds its bands.", "The remaining notes are on the crystal's structure and ground state.", "Without a U, r²SCAN can turn an insulating oxide or halide with moments into a metal.", "r²SCAN can give a metal moments that are too large, or that the real one lacks, and can choose the wrong order."], "caution": "Some of these results are doubtful; see the notes after them.", "structure": {"origin_choice": 2, "cell": {"a": 5.873, "b": 8.324, "c": 5.837}, "sites": [["Ag", "2a", 0.25, 0.25, 0.2416], ["Ba", "4e", 0.25, 0.5009, 0.7447], ["Ru", "2b", 0.25, 0.75, 0.2472], ["O", "4e", 0.25, 0.5228, 0.2779], ["O", "4f", 0.5043, 0.25, 0.5416], ["O", "4f", 0.5366, 0.25, 0.0041]], "relaxed_in": "r²SCAN", "starting_structure": "a calculated one from the Alexandria database"}, "values": {"band_gap_eV": 0.73, "gap_type": "direct", "least_direct_gap_eV": 0.73}, "ground_state": {"method": "r²SCAN", "program": "dft", "energy_above_hull_meV_per_atom": 50, "band_gap_eV": 0.0, "magnetic_order": "antiferromagnetic"}, "notes_on_the_results": {"notes": ["HSE06 can hold up moments and open a false gap in a compound of a 4d or 5d metal that is really a metal, as many ruthenates and molybdates are.", "The structure was relaxed as a metal's, since r²SCAN leaves it no gap.", "The remaining notes are on the crystal's structure and ground state.", "The crystal's relaxation began in space group Fm-3m with 10 atoms in the primitive cell, and didn't keep that symmetry.", "Against the structure on which the magnetic orders were first compared, the lowest one's relaxation shifts atoms by up to 0.17 Å.", "The ground state leaves out spin–orbit coupling, which is strong on Ru, and can change or remove the moments, and with them the order and any gap."]}, "run_times": {"this_property": ["HSE06 single point with band energies, 3 runs (40 atoms, 32 k-points, spin-polarised): from 2.3 min (bands at 6 k-points) to 2.9 min (bands at 4 k-points) on 32 vCPUs (AMD EPYC), summing to 7.9 min.", "PBEsol+U single point, 4 runs (40 atoms, 4 k-points, spin-polarised): 15 to 19 s each on 4 vCPUs (AMD EPYC), summing to 67 s.", "PBEsol+U search for the lowest filling of the orbitals (40 atoms, 4 k-points, spin-polarised, light settings): 3.9 min on 4 vCPUs (AMD EPYC).", "Together these used 4.6 vCPU-hours."]}}